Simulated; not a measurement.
{"material": "amorphous P₂Si₂O₉ on Si", "family": "amorphous insulators on silicon, germanium and other cubic channels", "design": {"channel": "Si", "host": "P", "guest": "Si", "share": 0.5, "nitrogen": 0}, "what": "one periodic stack of amorphous P₂Si₂O₉ and Si(001), with two interfaces", "formula": "O106P20Si108", "method": "A stack is periodic, with two abrupt interfaces on Si(001), and has no native oxide, interlayer, hydrogen or fixed charge. The insulator has just enough extra anions to take the electrons of the faces' cut bonds. The insulator was melted and quenched between the faces by the learned potential PET-MAD, with every mass set to 25 u, under restraints that keep the channel whole, its back bonds free of anions, the anions apart and the film unpolarised. Then r²SCAN relaxed it for up to about eight steps at one k-point, with the channel's inner planes held, and lined up the two sides by the potentials at their atoms. The insulator's edges are medians over 6 cells of the glass alone, which PET-MAD quenched and r²SCAN relaxed. They are from PBE0 with 1/ε∞ of exact exchange, in one snapshot of PET-MAD's zero-point and 300 K vibrations. The channel's edges are HSE06's at r²SCAN's lattice, with the valence edge raised as spin–orbit coupling raises r²SCAN's. The code is our DFT code, but for the channel's lattice and spin–orbit shift and the glass's ε∞, which are VASP's.", "check_against_measurements": {"summary": "This method failed its check, against internal photoemission from one group on 12 channels and photoemission from seven groups on silicon. Between channels, a change in the insulator's conduction edge over the channel's valence edge was 0.68 eV off (root mean square), where 0.5 was allowed and predicting no change gives 0.70. A change of insulator was 0.69 eV off for electrons, against 0.64, and 0.87 for holes, against 0.92. Without silica, both were about twice as far off as predicting no change. Against internal photoemission, the conduction edges of insulators other than silica lay 0.5 eV too low on silicon, on average, and 0.5 eV too high on germanium. Barriers for holes were 0.7 eV too high on average, and Al₂O₃'s and HfO₂'s on silicon 0.9 to 2.3 eV too high. Nine of the alloy channels weren't compared, SiGe among them. The channel's gap, which the barrier for electrons subtracts, is unchecked, as are the density, the permittivity and the bonds.", "properties": {}}, "caveats": ["The potential feels no long-range field, and it sets where the ions near the interface end up, and so the interface's dipole. Melting eight pairs again in r²SCAN moved their mean barriers by up to 0.7 eV, and the standard errors leave that out.", "A stack has a gap if r²SCAN gives it over 0.3 eV at its one k-point. The others are averaged in, and the mean is unsound if they are the majority.", "By our own rule, a cell is partly crystallised if its cations' strongest Bragg peak is over half a perfect crystal's. Glassy ones have 0.15 to 0.4 of it, and some lie between.", "The hybrid's gaps of these glasses can miss those of real films by about 2 eV either way. Silica's is 9.9 eV against a measured 8.9 (Afanas'ev and Stesmans, 2000)."], "against_photoemission": "This very pair wasn't compared. In the check's Si₀.₆Hf₀.₄O₂ on Si, the insulator's conduction edge over the channel's valence edge is 0.28 eV above one group's measured value, and the barrier for holes is 1.22 eV above one group's measured value. In the check's SiO₂ on Si, the insulator's conduction edge over the channel's valence edge is 0.11 eV below the median of 3 series of measurements (whose values span 0.2 eV), and the barrier for holes is 1.13 eV above the median of 5 series of measurements (whose values span 0.5 eV). This design may miss by another amount.", "this_stack": {"electron_barrier_ev": 3.316, "hole_barrier_ev": 4.766, "r2scan_gap_at_one_k_point_ev": 0.196}, "mean_of_all_stacks": {"electron_barrier_ev": 2.805, "hole_barrier_ev": 5.279, "percent_with_a_gap": 60.0}, "partly_crystallised": false, "strongest_bragg_peak_of_the_cations": 0.192, "mean_atom_of_the_channel_faces": {"bonds_to_insulator_anions": 2.125, "bonds_to_insulator_cations": 0.062, "bonds_along_the_face": 0.0, "share_with_under_four_bonds": 0.0}, "largest_force_left_ev_angstrom": 0.078, "quench_ps": 13.8, "structure_from_learned_potential": {"lattice_angstrom": [[10.88, 0.0, 0.0], [0.0, 10.88, 0.0], [0.0, 0.0, 36.983]], "sites_fractional": [["Si", 0.9826, 0.9733, 0.3646], ["Si", 0.2722, 0.2737, 0.372], ["Si", 0.9714, 0.4844, 0.3743], ["Si", 0.2766, 0.7728, 0.3651], ["Si", 0.4805, 0.9786, 0.3658], ["Si", 0.7666, 0.2758, 0.3664], ["Si", 0.4909, 0.4646, 0.3838], ["Si", 0.7744, 0.7743, 0.3601], ["Si", 0.1225, 0.3772, 0.3362], ["Si", 0.3758, 0.1324, 0.3325], ["Si", 0.1296, 0.8745, 0.3292], ["Si", 0.3707, 0.6316, 0.3275], ["Si", 0.6174, 0.3867, 0.3341], ["Si", 0.8756, 0.1275, 0.332], ["Si", 0.6232, 0.8786, 0.3283], ["Si", 0.882, 0.622, 0.3307], ["Si", 0.0027, 0.2532, 0.2959], ["Si", 0.2533, 0.0058, 0.2945], ["Si", 0.0036, 0.7485, 0.2936], ["Si", 0.2445, 0.4975, 0.2954], ["Si", 0.5028, 0.2534, 0.2955], ["Si", 0.7515, 0.0049, 0.2938], ["Si", 0.5024, 0.749, 0.293], ["Si", 0.7482, 0.5016, 0.2952], ["Si", 0.125, 0.125, 0.2574], ["Si", 0.375, 0.375, 0.2574], ["Si", 0.125, 0.625, 0.2574], ["Si", 0.375, 0.875, 0.2574], ["Si", 0.625, 0.125, 0.2574], ["Si", 0.875, 0.375, 0.2574], ["Si", 0.625, 0.625, 0.2574], ["Si", 0.875, 0.875, 0.2574], ["Si", 0.0, 0.0, 0.2206], ["Si", 0.25, 0.25, 0.2206], ["Si", 0.0, 0.5, 0.2206], ["Si", 0.25, 0.75, 0.2206], ["Si", 0.5, 0.0, 0.2206], ["Si", 0.75, 0.25, 0.2206], ["Si", 0.5, 0.5, 0.2206], ["Si", 0.75, 0.75, 0.2206], ["Si", 0.125, 0.375, 0.1839], ["Si", 0.375, 0.125, 0.1839], ["Si", 0.125, 0.875, 0.1839], ["Si", 0.375, 0.625, 0.1839], ["Si", 0.625, 0.375, 0.1839], ["Si", 0.875, 0.125, 0.1839], ["Si", 0.625, 0.875, 0.1839], ["Si", 0.875, 0.625, 0.1839], ["Si", 0.0, 0.25, 0.1471], ["Si", 0.25, 0.0, 0.1471], ["Si", 0.0, 0.75, 0.1471], ["Si", 0.25, 0.5, 0.1471], ["Si", 0.5, 0.25, 0.1471], ["Si", 0.75, 0.0, 0.1471], ["Si", 0.5, 0.75, 0.1471], ["Si", 0.75, 0.5, 0.1471], ["Si", 0.125, 0.125, 0.1103], ["Si", 0.375, 0.375, 0.1103], ["Si", 0.125, 0.625, 0.1103], ["Si", 0.375, 0.875, 0.1103], ["Si", 0.625, 0.125, 0.1103], ["Si", 0.875, 0.375, 0.1103], ["Si", 0.625, 0.625, 0.1103], ["Si", 0.875, 0.875, 0.1103], ["Si", 0.9984, 0.9986, 0.0721], ["Si", 0.258, 0.2427, 0.0719], ["Si", 0.0073, 0.4905, 0.0739], ["Si", 0.2477, 0.7547, 0.0751], ["Si", 0.4971, 0.9997, 0.0724], ["Si", 0.7542, 0.2457, 0.0713], ["Si", 0.5071, 0.4938, 0.0721], ["Si", 0.7549, 0.7443, 0.0741], ["Si", 0.1254, 0.3575, 0.0358], ["Si", 0.3794, 0.1211, 0.0304], ["Si", 0.125, 0.8735, 0.0358], ["Si", 0.3758, 0.6298, 0.0417], ["Si", 0.6375, 0.372, 0.0318], ["Si", 0.8781, 0.1186, 0.0321], ["Si", 0.6246, 0.8667, 0.04], ["Si", 0.8794, 0.6143, 0.0388], ["Si", 0.0014, 0.245, 0.9922], ["Si", 0.2155, 0.0218, 0.9966], ["Si", 0.0297, 0.7089, 0.0038], ["Si", 0.2425, 0.5093, 0.0081], ["Si", 0.5449, 0.2158, 0.9941], ["Si", 0.7327, 0.9917, 0.0005], ["Si", 0.5035, 0.7418, 0.0027], ["Si", 0.7956, 0.4759, 0.9963], ["O", 0.2391, 0.4972, 0.9088], ["O", 0.8651, 0.4824, 0.5551], ["O", 0.9631, 0.9206, 0.4633], ["O", 0.509, 0.2988, 0.8848], ["O", 0.2361, 0.2062, 0.407], ["O", 0.4733, 0.5835, 0.9231], ["O", 0.6413, 0.7604, 0.8198], ["O", 0.8949, 0.3667, 0.9899], ["O", 0.4454, 0.6424, 0.5333], ["O", 0.0488, 0.0065, 0.4038], ["O", 0.9981, 0.242, 0.9451], ["Si", 0.21, 0.3623, 0.5321], ["Si", 0.3886, 0.094, 0.7189], ["O", 0.5083, 0.4959, 0.4866], ["O", 0.29, 0.0294, 0.5731], ["Si", 0.3282, 0.0764, 0.6582], ["O", 0.7953, 0.9848, 0.8501], ["Si", 0.5074, 0.2574, 0.781], ["O", 0.9814, 0.0121, 0.8132], ["O", 0.6731, 0.1024, 0.4599], ["O", 0.7763, 0.8877, 0.971], ["O", 0.2649, 0.7159, 0.8585], ["O", 0.0917, 0.4521, 0.5381], ["Si", 0.2166, 0.0918, 0.8653], ["O", 0.5229, 0.4273, 0.5527], ["Si", 0.7346, 0.0992, 0.8811], ["O", 0.1257, 0.1506, 0.8956], ["P", 0.7713, 0.2262, 0.8034], ["Si", 0.2456, 0.1633, 0.5915], ["O", 0.1062, 0.8094, 0.9083], ["O", 0.4653, 0.1955, 0.8184], ["O", 0.6977, 0.8694, 0.4457], ["P", 0.3268, 0.8493, 0.8626], ["P", 0.766, 0.1978, 0.4432], ["O", 0.3745, 0.8536, 0.9025], ["O", 0.5553, 0.0107, 0.4033], ["O", 0.4854, 0.9555, 0.4698], ["O", 0.3468, 0.5033, 0.6191], ["O", 0.8852, 0.2887, 0.7944], ["O", 0.1522, 0.6258, 0.602], ["O", 0.8761, 0.7855, 0.9083], ["P", 0.9689, 0.5243, 0.5344], ["O", 0.9817, 0.5374, 0.4165], ["O", 0.2249, 0.7065, 0.5406], ["O", 0.5901, 0.4814, 0.8318], ["O", 0.1276, 0.5988, 0.9974], ["O", 0.7341, 0.2109, 0.843], ["O", 0.3768, 0.8767, 0.3773], ["O", 0.9023, 0.1619, 0.8872], ["O", 0.8739, 0.8743, 0.3755], ["O", 0.4733, 0.6075, 0.3975], ["Si", 0.9737, 0.6107, 0.4543], ["O", 0.2672, 0.1379, 0.695], ["Si", 0.598, 0.9852, 0.4439], ["P", 0.2386, 0.613, 0.8285], ["O", 0.2793, 0.6967, 0.9484], ["O", 0.6577, 0.7337, 0.9253], ["O", 0.6105, 0.6606, 0.4543], ["P", 0.5968, 0.3104, 0.9178], ["O", 0.1249, 0.0668, 0.7533], ["O", 0.4514, 0.3991, 0.7814], ["P", 0.1229, 0.7117, 0.571], ["O", 0.2834, 0.0614, 0.492], ["O", 0.5849, 0.0727, 0.8712], ["Si", 0.2389, 0.7109, 0.4446], ["Si", 0.352, 0.9303, 0.4863], ["O", 0.0374, 0.3612, 0.8892], ["O", 0.9494, 0.5394, 0.4929], ["O", 0.5533, 0.8232, 0.7548], ["Si", 0.4834, 0.1705, 0.8611], ["P", 0.4571, 0.4924, 0.5247], ["O", 0.5329, 0.4267, 0.4253], ["O", 0.7268, 0.6655, 0.7718], ["O", 0.3631, 0.396, 0.3737], ["O", 0.3341, 0.1808, 0.6264], ["O", 0.7176, 0.708, 0.3974], ["P", 0.2036, 0.9379, 0.7471], ["Si", 0.3329, 0.8347, 0.9447], ["O", 0.3753, 0.7698, 0.5882], ["Si", 0.1164, 0.0389, 0.7966], ["O", 0.9841, 0.7371, 0.9627], ["O", 0.8694, 0.3761, 0.3786], ["P", 0.993, 0.0288, 0.4421], ["O", 0.1369, 0.5343, 0.8477], ["O", 0.1165, 0.129, 0.9895], ["Si", 0.4901, 0.5605, 0.4445], ["P", 0.8442, 0.9837, 0.8125], ["O", 0.341, 0.9817, 0.7447], ["P", 0.0026, 0.7361, 0.9208], ["O", 0.2507, 0.9499, 0.9587], ["O", 0.7091, 0.2233, 0.405], ["O", 0.799, 0.3009, 0.4659], ["O", 0.4566, 0.0466, 0.6811], ["Si", 0.3356, 0.5626, 0.9368], ["O", 0.2678, 0.8466, 0.461], ["P", 0.7172, 0.7312, 0.4382], ["O", 0.0093, 0.6665, 0.5496], ["O", 0.3838, 0.8583, 0.5244], ["Si", 0.6201, 0.5942, 0.942], ["O", 0.0836, 0.0794, 0.5279], ["O", 0.4588, 0.1907, 0.7449], ["O", 0.3219, 0.4728, 0.9721], ["O", 0.6399, 0.4411, 0.9222], ["P", 0.1549, 0.1258, 0.4977], ["O", 0.7389, 0.9844, 0.9119], ["O", 0.3502, 0.1337, 0.8767], ["O", 0.4194, 0.8733, 0.8351], ["O", 0.6366, 0.0991, 0.9863], ["O", 0.0107, 0.5952, 0.9088], ["O", 0.3603, 0.5274, 0.8315], ["O", 0.2123, 0.6513, 0.7919], ["O", 0.2142, 0.718, 0.4016], ["O", 0.7615, 0.5571, 0.961], ["Si", 0.7547, 0.8487, 0.9283], ["P", 0.7803, 0.724, 0.8085], ["Si", 0.1918, 0.9651, 0.6017], ["O", 0.8802, 0.1136, 0.4312], ["O", 0.4937, 0.6204, 0.7832], ["O", 0.2623, 0.9512, 0.6406], ["O", 0.188, 0.9068, 0.7894], ["O", 0.1052, 0.6736, 0.4613], ["O", 0.1158, 0.0964, 0.6058], ["O", 0.1118, 0.8451, 0.5849], ["O", 0.8638, 0.661, 0.8324], ["O", 0.7788, 0.0787, 0.7883], ["P", 0.5899, 0.7273, 0.7794], ["O", 0.5649, 0.6227, 0.9836], ["P", 0.2888, 0.6164, 0.6311], ["O", 0.3523, 0.6221, 0.4552], ["O", 0.8318, 0.8556, 0.794], ["P", 0.3661, 0.7458, 0.5491], ["O", 0.1606, 0.8535, 0.7196], ["O", 0.451, 0.838, 0.9719], ["Si", 0.106, 0.4977, 0.8899], ["O", 0.2151, 0.9422, 0.8628], ["O", 0.0883, 0.1198, 0.4597], ["O", 0.3165, 0.4573, 0.5205], ["O", 0.5198, 0.2714, 0.9523], ["P", 0.4828, 0.5028, 0.8093], ["O", 0.1875, 0.2668, 0.4987], ["O", 0.844, 0.6945, 0.4532], ["O", 0.657, 0.2662, 0.7802], ["O", 0.2384, 0.2855, 0.5677], ["O", 0.7022, 0.2198, 0.9127], ["P", 0.0081, 0.228, 0.9045], ["O", 0.1774, 0.1339, 0.8247]]}, "structure_after_r2scan": {"lattice_angstrom": [[10.88, 0.0, 0.0], [0.0, 10.88, 0.0], [0.0, 0.0, 36.983]], "sites_fractional": [["Si", 0.9846, 0.9754, 0.3652], ["Si", 0.2742, 0.2726, 0.372], ["Si", 0.9726, 0.4863, 0.3737], ["Si", 0.2794, 0.7779, 0.365], ["Si", 0.4853, 0.9783, 0.3652], ["Si", 0.7695, 0.2787, 0.3661], ["Si", 0.4958, 0.4591, 0.3839], ["Si", 0.7776, 0.7771, 0.3603], ["Si", 0.1234, 0.3781, 0.3368], ["Si", 0.3779, 0.1322, 0.3332], ["Si", 0.1312, 0.8779, 0.329], ["Si", 0.3654, 0.6356, 0.3262], ["Si", 0.6194, 0.3866, 0.3334], ["Si", 0.8773, 0.1288, 0.3321], ["Si", 0.6258, 0.8782, 0.3281], ["Si", 0.8833, 0.6241, 0.3311], ["Si", 0.004, 0.255, 0.2959], ["Si", 0.2563, 0.0075, 0.2943], ["Si", 0.005, 0.7497, 0.2938], ["Si", 0.2437, 0.4956, 0.2956], ["Si", 0.5029, 0.2522, 0.2954], ["Si", 0.7531, 0.0055, 0.2937], ["Si", 0.5039, 0.7489, 0.293], ["Si", 0.7503, 0.5032, 0.2951], ["Si", 0.125, 0.125, 0.2574], ["Si", 0.375, 0.375, 0.2574], ["Si", 0.125, 0.625, 0.2574], ["Si", 0.375, 0.875, 0.2574], ["Si", 0.625, 0.125, 0.2574], ["Si", 0.875, 0.375, 0.2574], ["Si", 0.625, 0.625, 0.2574], ["Si", 0.875, 0.875, 0.2574], ["Si", 0.0, 0.0, 0.2206], ["Si", 0.25, 0.25, 0.2206], ["Si", 0.0, 0.5, 0.2206], ["Si", 0.25, 0.75, 0.2206], ["Si", 0.5, 0.0, 0.2206], ["Si", 0.75, 0.25, 0.2206], ["Si", 0.5, 0.5, 0.2206], ["Si", 0.75, 0.75, 0.2206], ["Si", 0.125, 0.375, 0.1839], ["Si", 0.375, 0.125, 0.1839], ["Si", 0.125, 0.875, 0.1839], ["Si", 0.375, 0.625, 0.1839], ["Si", 0.625, 0.375, 0.1839], ["Si", 0.875, 0.125, 0.1839], ["Si", 0.625, 0.875, 0.1839], ["Si", 0.875, 0.625, 0.1839], ["Si", 0.0, 0.25, 0.1471], ["Si", 0.25, 0.0, 0.1471], ["Si", 0.0, 0.75, 0.1471], ["Si", 0.25, 0.5, 0.1471], ["Si", 0.5, 0.25, 0.1471], ["Si", 0.75, 0.0, 0.1471], ["Si", 0.5, 0.75, 0.1471], ["Si", 0.75, 0.5, 0.1471], ["Si", 0.125, 0.125, 0.1103], ["Si", 0.375, 0.375, 0.1103], ["Si", 0.125, 0.625, 0.1103], ["Si", 0.375, 0.875, 0.1103], ["Si", 0.625, 0.125, 0.1103], ["Si", 0.875, 0.375, 0.1103], ["Si", 0.625, 0.625, 0.1103], ["Si", 0.875, 0.875, 0.1103], ["Si", 0.9961, 0.0003, 0.0727], ["Si", 0.2552, 0.2448, 0.0723], ["Si", 0.0043, 0.4932, 0.0746], ["Si", 0.2447, 0.7573, 0.0756], ["Si", 0.4945, 0.0014, 0.0728], ["Si", 0.7509, 0.2478, 0.0718], ["Si", 0.5043, 0.4965, 0.0724], ["Si", 0.7512, 0.7473, 0.0747], ["Si", 0.1199, 0.3591, 0.0368], ["Si", 0.3746, 0.1226, 0.031], ["Si", 0.121, 0.8753, 0.0362], ["Si", 0.3694, 0.6304, 0.0424], ["Si", 0.6324, 0.3745, 0.0324], ["Si", 0.872, 0.1189, 0.0333], ["Si", 0.6192, 0.8673, 0.0402], ["Si", 0.8736, 0.6163, 0.04], ["Si", 0.993, 0.2455, 0.9949], ["Si", 0.2101, 0.0258, 0.998], ["Si", 0.0232, 0.7107, 0.006], ["Si", 0.2339, 0.5117, 0.0095], ["Si", 0.5376, 0.219, 0.9964], ["Si", 0.725, 0.9962, 0.0019], ["Si", 0.4948, 0.7433, 0.0037], ["Si", 0.7903, 0.478, 0.998], ["O", 0.2239, 0.5014, 0.9108], ["O", 0.8555, 0.5071, 0.5534], ["O", 0.9656, 0.9338, 0.4646], ["O", 0.4907, 0.3062, 0.8874], ["O", 0.2391, 0.2135, 0.4085], ["O", 0.4629, 0.5825, 0.924], ["O", 0.6091, 0.7839, 0.8206], ["O", 0.8932, 0.3722, 0.9913], ["O", 0.4398, 0.6638, 0.5264], ["O", 0.0531, 0.0099, 0.4043], ["O", 0.9714, 0.2281, 0.9481], ["Si", 0.2062, 0.374, 0.5324], ["Si", 0.3717, 0.1169, 0.7208], ["O", 0.5005, 0.4939, 0.4871], ["O", 0.2858, 0.0384, 0.575], ["Si", 0.3143, 0.0916, 0.66], ["O", 0.7712, 0.9923, 0.8495], ["Si", 0.4904, 0.2795, 0.7828], ["O", 0.9538, 0.0211, 0.8117], ["O", 0.6807, 0.1024, 0.4591], ["O", 0.767, 0.8971, 0.9709], ["O", 0.2396, 0.7184, 0.8619], ["O", 0.0804, 0.4503, 0.5408], ["Si", 0.1957, 0.0957, 0.8677], ["O", 0.5095, 0.4598, 0.5559], ["Si", 0.7144, 0.1036, 0.8819], ["O", 0.1075, 0.152, 0.8988], ["P", 0.7531, 0.2393, 0.8046], ["Si", 0.2408, 0.1745, 0.5917], ["O", 0.0952, 0.8113, 0.9126], ["O", 0.4451, 0.2177, 0.8198], ["O", 0.6941, 0.8661, 0.4473], ["P", 0.3042, 0.851, 0.8644], ["P", 0.7686, 0.2018, 0.4423], ["O", 0.3595, 0.8567, 0.9032], ["O", 0.5654, 0.0106, 0.4019], ["O", 0.4862, 0.9692, 0.4679], ["O", 0.3579, 0.5256, 0.6282], ["O", 0.8696, 0.2953, 0.7949], ["O", 0.1701, 0.6346, 0.5992], ["O", 0.8658, 0.7931, 0.91], ["P", 0.9669, 0.5348, 0.5341], ["O", 0.9863, 0.5418, 0.4159], ["O", 0.2275, 0.7355, 0.5393], ["O", 0.5617, 0.5087, 0.8339], ["O", 0.1202, 0.6014, 0.9972], ["O", 0.7172, 0.2224, 0.844], ["O", 0.3818, 0.878, 0.3785], ["O", 0.8848, 0.1635, 0.8878], ["O", 0.8766, 0.8764, 0.377], ["O", 0.4805, 0.6031, 0.3974], ["Si", 0.9777, 0.6157, 0.4535], ["O", 0.2521, 0.1592, 0.6958], ["Si", 0.6032, 0.9878, 0.4428], ["P", 0.2061, 0.6185, 0.8318], ["O", 0.2723, 0.6993, 0.95], ["O", 0.648, 0.7344, 0.9266], ["O", 0.616, 0.6524, 0.4546], ["P", 0.5822, 0.3143, 0.9197], ["O", 0.1022, 0.0904, 0.7552], ["O", 0.434, 0.4204, 0.782], ["P", 0.1289, 0.7236, 0.5703], ["O", 0.2822, 0.0724, 0.4896], ["O", 0.5648, 0.0826, 0.8703], ["Si", 0.2423, 0.7152, 0.4442], ["Si", 0.3543, 0.9431, 0.4848], ["O", 0.0192, 0.3627, 0.895], ["O", 0.9589, 0.5442, 0.4923], ["O", 0.508, 0.847, 0.7572], ["Si", 0.4632, 0.1825, 0.8622], ["P", 0.4485, 0.5113, 0.5247], ["O", 0.5296, 0.4207, 0.4261], ["O", 0.6811, 0.686, 0.7713], ["O", 0.3688, 0.3937, 0.3722], ["O", 0.3248, 0.1932, 0.6276], ["O", 0.7184, 0.7105, 0.3976], ["P", 0.1837, 0.965, 0.748], ["Si", 0.324, 0.8377, 0.9463], ["O", 0.3896, 0.7769, 0.5862], ["Si", 0.0899, 0.0531, 0.798], ["O", 0.9667, 0.7412, 0.9659], ["O", 0.8708, 0.3781, 0.38], ["P", 0.995, 0.0385, 0.4418], ["O", 0.1099, 0.5359, 0.8516], ["O", 0.113, 0.1346, 0.9904], ["Si", 0.4905, 0.5576, 0.4439], ["P", 0.8163, 0.995, 0.8116], ["O", 0.32, 0.0128, 0.7485], ["P", 0.9887, 0.7408, 0.9244], ["O", 0.2446, 0.9549, 0.9598], ["O", 0.7088, 0.2285, 0.4047], ["O", 0.8014, 0.303, 0.4658], ["O", 0.44, 0.0617, 0.6841], ["Si", 0.3254, 0.5642, 0.9383], ["O", 0.2745, 0.8488, 0.4618], ["P", 0.7181, 0.7296, 0.4383], ["O", 0.0171, 0.6749, 0.549], ["O", 0.3908, 0.8829, 0.5245], ["Si", 0.6109, 0.5949, 0.9434], ["O", 0.0875, 0.0957, 0.5276], ["O", 0.4435, 0.2146, 0.7459], ["O", 0.3125, 0.4737, 0.9733], ["O", 0.6311, 0.443, 0.9232], ["P", 0.1562, 0.1397, 0.4965], ["O", 0.7163, 0.9847, 0.911], ["O", 0.3302, 0.1411, 0.8766], ["O", 0.3913, 0.8713, 0.8352], ["O", 0.6308, 0.1045, 0.9872], ["O", 0.9944, 0.599, 0.9128], ["O", 0.3275, 0.5313, 0.8322], ["O", 0.1729, 0.6614, 0.7962], ["O", 0.2163, 0.7237, 0.4014], ["O", 0.7519, 0.5579, 0.9628], ["Si", 0.7409, 0.8528, 0.9291], ["P", 0.7434, 0.7397, 0.8074], ["Si", 0.1825, 0.9783, 0.6027], ["O", 0.8835, 0.121, 0.429], ["O", 0.4525, 0.6444, 0.7866], ["O", 0.2489, 0.9662, 0.6423], ["O", 0.1631, 0.923, 0.789], ["O", 0.1076, 0.6813, 0.4608], ["O", 0.1082, 0.1104, 0.6051], ["O", 0.1098, 0.8538, 0.5866], ["O", 0.8266, 0.6711, 0.8298], ["O", 0.7513, 0.0925, 0.7883], ["P", 0.5475, 0.7514, 0.7815], ["O", 0.5537, 0.6234, 0.9845], ["P", 0.3029, 0.646, 0.632], ["O", 0.3535, 0.623, 0.4537], ["O", 0.8005, 0.8686, 0.7924], ["P", 0.3709, 0.7659, 0.5469], ["O", 0.1484, 0.8863, 0.7181], ["O", 0.4443, 0.8403, 0.9727], ["Si", 0.0874, 0.4994, 0.8944], ["O", 0.1945, 0.9462, 0.8652], ["O", 0.0851, 0.1357, 0.4594], ["O", 0.3055, 0.4786, 0.5224], ["O", 0.509, 0.2768, 0.9546], ["P", 0.4536, 0.5227, 0.8113], ["O", 0.1924, 0.2803, 0.4982], ["O", 0.8468, 0.6975, 0.4531], ["O", 0.6397, 0.2878, 0.7824], ["O", 0.2412, 0.2958, 0.5675], ["O", 0.6847, 0.221, 0.9135], ["P", 0.9875, 0.2263, 0.9076], ["O", 0.1494, 0.1409, 0.8279]]}, "definitions": "The barrier for holes is the channel's valence edge less the insulator's, and that for electrons is the insulator's conduction edge less the channel's. By our own rule, the glass's valence edge passes over one filled level for every 20 anions, which in oxides usually puts it 0.2 to 0.7 eV under the highest, and with nitrogen can put it further. Its conduction edge passes over up to as many empty levels that are spread over fewer than ten atoms.", "run_times": ["r²SCAN and HSE06 on the channel's crystal in our DFT code (8 atoms): 26 s on 16 vCPUs (Intel Xeon).", "melt, quench and vibrations of the glass with PET-MAD, 6 runs (117 atoms): 1,514 to 3,008 s each on 4 vCPUs (AMD EPYC, Intel Xeon).", "r²SCAN relaxation of the glass in our DFT code, 6 runs (117 atoms): 183 to 1,057 s each on 16 vCPUs (AMD EPYC).", "levels of the glass in our DFT code, once with HSE06 and twice with dielectric-dependent PBE0, 6 runs (117 atoms): 254 to 480 s each on 16 vCPUs (AMD EPYC).", "melt and quench of the insulator on the channel with PET-MAD, 10 runs (234 atoms): 534 to 1,705 s each on 16 vCPUs (AMD EPYC, Intel Xeon).", "r²SCAN relaxation of the stack in our DFT code, 10 runs (234 atoms): 142 to 452 s each on 16 vCPUs (AMD EPYC, Intel Xeon)."]}